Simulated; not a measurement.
{"formula": "CsDy2Cu3S5", "space_group": "Cmcm", "property": "orbital make-up of the electronic states", "method": {"name": "r²SCAN, with Löwdin's projections of the states", "program": "our DFT code", "known_error": "In our tests on 61 crystals, our DFT code and VASP agreed within 0.05 eV on a centre and 1 point on a share nine times in ten, but another choice of orbitals often changes a share by 10 to 60% of itself, and typically moves a centre by 0.1 eV, or by 0.3 for an early metal's d and 0.7 for a metal's p."}, "notes": ["Our DFT code projects the states on free atoms' orbitals, made orthogonal by Löwdin's method, and our own script averages over energy, so counts and shares are approximate.", "A shell's centre is the mean energy of the middle 80% of its filled states, over all its element's atoms, and its marks are the means around their 10% and 90% points. Its count includes its share of the bonds, so a formally empty shell has one too.", "Energies are from the valence-band top, and states are counted down to −12 eV, or −17 for Cs 5p, Dy 5d and S 3p. A shell may have gaps between its marks, so its centre is a mean and needn't be a level. Weight in a distant band can pull a mark far out, and the centre too.", "The shares of the highest filled and the lowest empty state are means over any states that are degenerate with them. Those within 0.3 eV can differ, since a flatter band nearby can outweigh that state.", "The rest of the states lies in shells that aren't named, such as most elements' outer s, or in no orbital, as between the atoms. Most metals' empty p shells aren't projected on, so their neighbours' counts and shares take in part of that weight.", "The empty d shell of Cs isn't projected on, so the other atoms' shares take in part of that weight.", "The d shell of Dy is wide enough to take in part of the neighbours' states, so its weight in the filled states can be too high.", "These states are calculated without spin–orbit coupling, which would split Cs 5p.", "The remaining notes are on the crystal's structure and ground state.", "Dy is calculated as trivalent, with its 4f electrons held in the core, so their moment and levels are left out. Its PAW file is pslibrary's, regenerated with an added f projector that was set by agreement with VASP.", "r²SCAN puts Cu's and Ag's filled d levels too high, so such a compound's gap is typically 0.6 to 1.1 eV too narrow, and can close."], "values": {"filled_shells": {"Cs 5p": {"electrons_per_atom": 6.0, "centre_eV": -8.49, "lower_mark_eV": -8.9, "upper_mark_eV": -7.6}, "Dy 5d": {"electrons_per_atom": 2.0, "centre_eV": null, "lower_mark_eV": null, "upper_mark_eV": -1.2}, "Cu 3d": {"electrons_per_atom": 9.7, "centre_eV": -1.91, "lower_mark_eV": -3.7, "upper_mark_eV": -0.8}, "S 3p": {"electrons_per_atom": 4.9, "centre_eV": -3.35, "lower_mark_eV": -5.1, "upper_mark_eV": -0.9}}, "shares_within_0.3_eV_of_the_valence_band_top_percent": {"S 3p": 48, "Cu 3d": 47, "Dy 5d": 2, "the rest": 4}, "shares_within_0.3_eV_of_the_conduction_band_bottom_percent": {"Dy 5d": 62, "S 3p": 12, "Cu 3d": 7, "the rest": 19}, "shares_of_the_highest_filled_state_percent": {"S 3p": 50, "Cu 3d": 45, "Dy 5d": 2, "the rest": 4}, "shares_of_the_lowest_empty_state_percent": {"Dy 5d": 55, "S 3p": 12, "Cu 3d": 10, "the rest": 24}}, "structure": {"cell": {"a": 3.949, "b": 14.008, "c": 16.821}, "sites": [["Cs", "4c", 0, 0.0629, 0.25], ["Dy", "8f", 0, 0.1926, 0.5917], ["Cu", "4c", 0, 0.3421, 0.25], ["Cu", "8f", 0, 0.4168, 0.5356], ["S", "4c", 0, 0.7698, 0.25], ["S", "8f", 0, 0.1683, 0.0679], ["S", "8f", 0, 0.4379, 0.1076]], "relaxed_in": "r²SCAN", "starting_structure": "a measured one from the Crystallography Open Database"}, "ground_state": {"method": "r²SCAN", "program": "our DFT code", "energy_above_hull_meV_per_atom": 0, "magnetic_order_without_4f_moments": "none"}, "notes_on_the_results": {"notes": ["Part of Dy 5d lies far down, among the s bands, which pull its lower mark down to −12.6 eV, and can pull its centre too, which comes out at −4.27 eV, so neither is given as a value.", "The highest energy at which Cs 5p holds most of the states is −8.02 eV, and the next band begins 2.00 eV above that."]}, "run_times": {"this_property": ["Our DFT code, r²SCAN single point with density of states (22 atoms, 147 k-points, 900-point k-mesh for the density of states): 94 s on 16 vCPUs (AMD EPYC)."]}}